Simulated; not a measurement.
{"formula": "MgCdTe2", "space_group": "Cm", "property": "point defect", "of": {"defect": "interstitial Te"}, "method": {"name": "r²SCAN+rVV10 supercell at one k-point, searched from several starting structures in PBEsol, corrected for its size, and set against HSE06's band edges", "program": "VASP 6.6.1, with our DFT code for the band edges and the permittivity, and pydefect 0.10.1 for the correction", "known_error": "This sort of defect wasn't checked systematically, but donors' levels deeper than 0.1 eV were 0.4 eV from measured ones on average, and anion vacancies' 0.6 eV; formation energies were 0.5 eV off for Schottky and Frenkel pairs, nearly all in halides, and a like calculation of neutral oxygen vacancies was 0.8 eV off."}, "notes": ["Charges from +4 to −2 were calculated, in a supercell of 48 atoms whose images lie 12.1 Å apart. There, at one mean-value k-point, away from Γ, VASP relaxed 24 defect structures with PBEsol, and then, with r²SCAN+rVV10, the best at each charge that the defect held. A relaxation stops, often at its first step in the second functional, once it is predicted to gain under 4 meV more in the first or 8 meV in the second, and that gain is counted. One that runs out of steps may have up to 50 meV left. The size correction (after Kumagai and Oba) uses a static permittivity of 8.6 to 8.7 by axis.", "The remaining notes are on the crystal's structure and ground state.", "The gap in r²SCAN+rVV10 is typically 20 to 30% too narrow, by our tests.", "With spin–orbit coupling a gap in r²SCAN+rVV10 is usually too narrow, so it needn't be nearer the real one than the gap without."], "caution": "Some of these results are doubtful; see the notes after them.", "values": {"stable_charges": null, "transition_levels": null, "formation_energy_with_fermi_level_at_valence_band_top_eV": null, "formation_energy_with_fermi_level_in_mid_gap_eV": null}, "structure": {"cell": {"a": 15.197, "b": 4.586, "c": 7.92, "beta": 100.07}, "sites": [["Mg", "2a", 0, 0, 0], ["Mg", "2a", 0.2507, 0, 0.7508], ["Cd", "2a", 0.5011, 0, 0.5003], ["Cd", "2a", 0.7504, 0, 0.2471], ["Te", "2a", 0.065, 0, 0.6922], ["Te", "2a", 0.3123, 0, 0.4398], ["Te", "2a", 0.5613, 0, 0.1826], ["Te", "2a", 0.814, 0, 0.9322]], "relaxed_in": "r²SCAN+rVV10", "starting_structure": "a calculated one from the Alexandria database"}, "ground_state": {"method": "r²SCAN+rVV10", "program": "our DFT code", "energy_above_hull_meV_per_atom": 2, "magnetic_order": "none"}, "notes_on_the_results": {"notes": ["The band edges are HSE06's, by our DFT code, 2.4 eV apart. Aligned by the mean electrostatic potential, HSE06's valence-band top lies 0.25 eV below r²SCAN+rVV10's, and its conduction-band bottom 0.10 eV above r²SCAN+rVV10's, whose gap is 2.04 eV with the supercell's settings. These values leave out spin–orbit coupling, which narrows the ground state's gap by 0.25 eV. Unless it is said below, a deep level stays put while those edges move, so its depth changes by that edge's shift.", "The defect's levels aren't settled, since at a charge of −2 the whole cell rearranged. Started from the same rearrangement, the perfect supercell gains nothing that matters in PBEsol, so the rearrangement is the defect's own, and reaches too far for this cell.", "The study goes on without counting those runs of the defect, so none of the numbers below is settled. As the Fermi level rises through the gap, the defect's charge goes from +2 to +1, then 0. (+2/+1) lies 0.43 eV above the valence-band top and 1.96 eV below the conduction-band bottom. (+1/0) lies 0.46 eV above the valence-band top and 1.93 eV below the conduction-band bottom.", "At a charge of 0, it has 1 Cd at 2.74 Å, 1 Te at 2.75 Å and 1 Mg at 2.93 Å, and one Te atom has moved 1.3 Å away from it. At a charge of +1, with one unpaired electron and 63% of the atoms' spin on two Te, it has 1 Te at 2.71 Å, 2 Cd at 2.85 to 3.24 Å and 1 Mg at 3.10 Å, and one Te atom has moved 1.3 Å away from it. At a charge of +2, it has 3 Te at 2.89 to 3.18 Å and 1 Mg at 3.18 Å, and one Mg atom has moved 2.7 Å away from it.", "Formation energy, not settled: 1.88 eV with the Fermi level in mid-gap (0.99 eV at the valence-band top and 1.88 eV at the conduction-band bottom), under the conditions of growth that favour the defect most, with a chemical potential, counted from the element at 0 K, of −0.09 eV for Te, in equilibrium with solid MgTe from the Materials Project and solid MgTe₂ from the Materials Project. Under the conditions that favour it least, it costs 0.95 eV more. These energies put the crystal 2 meV per atom above its competing phases of other formulas, which is within the functional's error, so it is taken as level with them, which narrows the chemical potentials' range or fixes them.", "At a charge of +1 the defect can capture an electron from the conduction-band bottom, which frees 1.93 eV. Its luminescence isn't settled, since its levels aren't, so these numbers are only for information. The atoms then move, by 6.5 amu^½ Å in mass-weighted distance, and give 0.30 eV to phonons, so the emission peaks at 1.62 eV. Of that relaxation, 0.08 eV is the correction for the cell's size, mostly for the ions' polarisation beyond it. The motion and its forces are only those within the cell. By the forces that set off that motion, the phonons' mean energy is 16 meV, and so the Huang–Rhys factor is 19. That makes the band 0.17 eV wide at half its height in the cold, and 0.30 eV at 300 K. The two states' parabolas cross 2.2 eV up, which is the classical barrier to capture without light. Any error in HSE06's gap passes into these energies.", "At a charge of −2 at least one starting structure didn't settle, or rearranged the whole cell, and is left out.", "These further numbers aren't settled. Another state at a charge of −2 isn't counted, since the whole cell rearranged. If it is counted, then by r²SCAN+rVV10's own states, at +4, +3, +2, +1, 0, −1 and −2, the uncounted state at a charge of −2 misses being stable by 0.06 eV.", "Each charge's spin was chosen at a k-point that splits degenerate levels, and in PBEsol unless another came close there, so a higher one may be the true one. Only its likeliest places were calculated, so a lower one may have been missed. At a charge of +2 it has pushed one Mg so far that it may have taken that atom's site, and left that atom as the interstitial. The two may then cost less apart. Only the nearest neighbours are listed, so longer bonds may be left out."]}, "run_times": {"this_property": ["Our DFT code, r²SCAN single point, 2 runs (8 atoms): 9 s (36 k-points) and 25 s (128 k-points) on 4 vCPUs.", "Our DFT code, r²SCAN single point with band energies (8 atoms, 36 k-points, bands at 100 k-points): 13 s on 16 vCPUs (AMD EPYC).", "Our DFT code, r²SCAN single point with band energies, 4 runs (8 atoms): from 8 s (36 k-points, bands at 10 k-points) to 24 s (80 k-points, bands at 4 k-points) on 4 vCPUs (AMD EPYC), summing to 51 s.", "Our DFT code, HSE06 single point with band energies (8 atoms, 36 k-points, bands at 1 k-point): 64 s on 16 vCPUs (AMD EPYC).", "Our DFT code, r²SCAN DFPT Γ-point phonons, permittivity and Born charges with their ground state (8 atoms, 72 k-points, further k-points of its own for the field's response): 1.8 min on 16 vCPUs (AMD EPYC).", "pydefect, finite-size charge corrections, 27 runs: 2 to 4 s each on 4 vCPUs (AMD EPYC), summing to 67 s.", "Its runs, timed or not, include those on the perfect crystal, and any on an element, but not those behind its hull of competing phases."]}}